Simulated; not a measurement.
{"formula": "CuIn2PS2", "space_group": "I-4m2", "property": "point defect", "of": {"defect": "N on S's site"}, "method": {"name": "DD-RSH-CAM supercell at one k-point, with the atoms held where r²SCAN left them after a search in PBEsol, and corrected for its size", "program": "VASP 6.6.1, with our DFT code for the band gap and the permittivities, and pydefect 0.10.1 for the correction", "known_error": "Four deep acceptors' levels were 0.4 to 1.2 eV deeper than measured."}, "notes": ["Those differ slightly, which adds to the error of any difference between the runs, and can by itself fail a check.", "Only the nearest neighbours are listed, so longer bonds may be left out.", "The remaining notes are on the crystal's structure and ground state.", "r²SCAN puts Cu's and Ag's filled d levels too high, so such a compound's gap is typically 0.6 to 1.1 eV too narrow, and can close."], "caution": "Some of these results are doubtful; see the notes after them.", "structure": {"cell": {"a": 4.039, "c": 16.707}, "sites": [["Cu", "2a", 0, 0, 0], ["In", "4e", 0, 0, 0.3409], ["P", "2c", 0, 0.5, 0.25], ["S", "4f", 0, 0.5, 0.5699]], "relaxed_in": "r²SCAN", "starting_structure": "a calculated one, made by putting other elements into a structure from the Materials Project or the Crystallography Open Database and relaxing it with the learned potential PET-OMat"}, "values": {"host_band_gap_eV": 1.35, "stable_charges": [0, -1], "further_charges_may_be_stable": true, "transition_levels": [{"charges": "0/-1", "above_valence_band_eV": 1.3, "below_conduction_band_eV": 0.06}]}, "ground_state": {"method": "r²SCAN", "program": "our DFT code", "energy_above_hull_meV_per_atom": 16, "magnetic_order": "none"}, "notes_on_the_results": {"notes": ["Charges from +1 to −1 were calculated, in a supercell of 54 atoms whose images lie 12.0 Å apart. There, at one mean-value k-point, away from Γ, VASP relaxed ten defect structures with PBEsol, and then, with r²SCAN, the best at each charge that the defect held. A relaxation stops, often at its first step in the second functional, once it is predicted to gain under 4 meV more in the first or 8 meV in the second, and that gain is counted. One that runs out of steps may have up to 50 meV left. The size correction (after Kumagai and Oba) uses a static permittivity of 11.1 to 11.8 by axis, from our DFT code's perturbation theory with r²SCAN. That functional gives this crystal a direct gap of only 0.22 eV, so the permittivity is a rough one, from a coarse k-mesh that avoids the points of high symmetry.", "VASP then ran DD-RSH-CAM on three of the defect's structures and on the perfect cell, with the atoms held. Those are the states that were stable in r²SCAN or might become so, and the hybrid hasn't tested any other charge. The valence-band top is the perfect cell's highest level, moved by r²SCAN's step from its k-point to the true top, and the gap of 1.4 eV is DD-RSH-CAM's by our DFT code. DD-RSH-CAM's share of exact exchange falls from 100% at short range to 10% at long range, which is the inverse of the crystal's electronic permittivity, and is half way between at 0.4 Å. In our tests DD-RSH-CAM gives Cu₂O its measured gap, but makes those of CuCl, CuBr and CuI 0.5 to 0.8 eV too wide.", "As the Fermi level rises through the gap, the defect's charge goes from 0 to −1. (0/−1) lies 1.30 eV above the valence-band top and 0.06 eV below the conduction-band bottom. No positive state was found to be stable in the gap (but no starting structure put a second hole into the first one's distortion).", "Counting from the valence-band top, the study from r²SCAN's energies, in HSE06's gap of 1.0 eV, has (0/−1) at 0.49 eV. That puts (0/−1) 0.49 eV below HSE06's conduction-band bottom. That study's energy at a charge of 0 isn't plain r²SCAN's, whose self-interaction tends to spread a carrier. The trapped hole's energy is taken from its orbital, as calculated in the same structure without that carrier.", "At a charge of −1, it has 2 Cu at 1.98 Å and 2 In at 2.14 Å, where S had 2 Cu at 2.33 Å and 2 In at 2.51 Å. At a charge of 0, with one unpaired electron and 88% of the atoms' spin on one Cu, it has 2 Cu at 1.97 Å and 2 In at 2.15 Å, where S had 2 Cu at 2.33 Å and 2 In at 2.51 Å.", "At a charge of 0, DD-RSH-CAM leaves a force of 1.2 eV/Å, net of any in the perfect cell, on an atom, so that state might gain up to some tenths of an eV by relaxing. With self-interaction taken out, the study in r²SCAN traps a hole 0.49 eV from the valence-band top, at a charge of 0. Methods can differ by half an eV or more on such a carrier, even on one structure.", "The level (0/−1) lies so near the conduction-band bottom that the charge −1 may not be stable."]}, "run_times": {"this_property": ["Our DFT code, r²SCAN DFPT permittivity and Born charges with their ground state (6 atoms, 400 k-points, 11×11×11 k-mesh for the density and further k-points of its own for the field's response): 72 s on 4 vCPUs (Intel Xeon 6975P-C).", "Our DFT code, RPA@r²SCAN dielectric matrix at one q-point with its ground state (6 atoms, 9 k-points, 1,223 empty bands, 150 eV screening cutoff): 21 s on 16 vCPUs (Intel Xeon).", "Our DFT code, DD-RSH-CAM single point (6 atoms, 147 k-points): 29 s on 16 vCPUs (AMD EPYC).", "Our DFT code, DD-RSH-CAM's screened stand-in single point with band energies (6 atoms, 147 k-points, bands at 1 k-point): 38 s on 16 vCPUs (AMD EPYC).", "Our DFT code, r²SCAN single point (6 atoms, 64 k-points): 7 s on 4 vCPUs (AMD EPYC).", "Our DFT code, HSE06 single point with band energies, 2 runs (6 atoms, 147 k-points): 39 s (bands at 1 k-point) and 53 s (bands at 3 k-points) on 16 vCPUs (AMD EPYC).", "Our DFT code, HSE06 single point (6 atoms, 147 k-points): 48 s on 16 vCPUs (Intel Xeon).", "Our DFT code, r²SCAN single point with band energies (6 atoms, 147 k-points, bands at 4 k-points): 7 s on 4 vCPUs (AMD EPYC).", "Our DFT code, r²SCAN DFPT permittivity and Born charges with their ground state (6 atoms, 64 k-points): 2.6 min on 4 vCPUs (AMD EPYC).", "Our DFT code, r²SCAN DFPT Γ-point phonons with their ground state (6 atoms, 64 k-points): 11 min on 4 vCPUs (AMD EPYC).", "pydefect, finite-size charge corrections, 14 runs: 2 to 3 s each on 4 vCPUs, summing to 32 s.", "Its runs, timed or not, include those on the perfect crystal, and the semilocal search for the defect's structures."]}}